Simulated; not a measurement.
{"formula": "Li2S2O6·2H2O", "space_group": "Pnma", "property": "orbital make-up of the electronic states", "method": {"name": "r²SCAN+rVV10, with Löwdin's projections of the states", "program": "our DFT code", "known_error": "In our tests on 61 crystals, our DFT code and VASP agreed within 0.05 eV on a centre and 1 point on a share nine times in ten, but another choice of orbitals often changes a share by 10 to 60% of itself, and typically moves a centre by 0.1 eV, or by 0.3 for an early metal's d and 0.7 for a metal's p."}, "notes": ["Our DFT code projects the states on free atoms' orbitals, made orthogonal by Löwdin's method, and our own script averages over energy, so counts and shares are approximate.", "A shell's centre is the mean energy of the middle 80% of its filled states, over all its element's atoms, and its marks are the means around their 10% and 90% points. Its count includes its share of the bonds, so a formally empty shell has one too.", "Energies are from the valence-band top, and states are counted down to −12 eV. A shell may have gaps between its marks, so its centre is a mean and needn't be a level. Weight in a distant band can pull a mark far out, and the centre too.", "The shares of the highest filled and the lowest empty state are means over any states that are degenerate with them. Those within 0.3 eV can differ, since a flatter band nearby can outweigh that state.", "The remaining notes are on the crystal's structure and ground state.", "The gap in r²SCAN+rVV10 is typically 20 to 30% too narrow, by our tests."], "caution": "Some of these results are doubtful; see the notes after them.", "values": {"filled_shells": {"H 1s": {"electrons_per_atom": 0.4, "centre_eV": -6.23, "lower_mark_eV": -7.4, "upper_mark_eV": -3.4}, "S 3p": {"electrons_per_atom": 1.8, "centre_eV": -6.26, "lower_mark_eV": -10.7, "upper_mark_eV": -2.8}, "O 2p": {"electrons_per_atom": 4.9, "centre_eV": -2.81, "lower_mark_eV": -6.5, "upper_mark_eV": -0.4}}, "shares_within_0.3_eV_of_the_valence_band_top_percent": {"O 2p": 88, "S 3p": 3, "the rest": 8}, "shares_within_0.3_eV_of_the_conduction_band_bottom_percent": {"O 2p": 28, "S 3p": 25, "H 1s": 2, "the rest": 44}, "shares_of_the_highest_filled_state_percent": {"O 2p": 78, "S 3p": 6, "the rest": 15}, "shares_of_the_lowest_empty_state_percent": {"O 2p": 26, "S 3p": 23, "H 1s": 2, "the rest": 49}}, "structure": {"cell": {"a": 5.933, "b": 10.199, "c": 9.945}, "sites": [["Li", "8d", 0.0609, 0.0673, 0.1564], ["H", "8d", 0.2016, 0.1071, 0.7579], ["H", "8d", 0.1927, 0.5457, 0.3843], ["S", "4c", 0.2586, 0.25, 0.5389], ["S", "4c", 0.4719, 0.25, 0.096], ["O", "4c", 0.0523, 0.25, 0.2647], ["O", "4c", 0.1421, 0.25, 0.6694], ["O", "8d", 0.117, 0.6296, 0.0139], ["O", "8d", 0.1432, 0.629, 0.559], ["O", "8d", 0.2436, 0.0227, 0.7974]], "relaxed_in": "r²SCAN+rVV10", "starting_structure": "a calculated one from the Materials Project"}, "ground_state": {"method": "r²SCAN+rVV10", "program": "our DFT code", "energy_above_hull_meV_per_atom": 29, "magnetic_order": "none"}, "notes_on_the_results": {"notes": ["What a shell has below the lowest energy that is counted, as in the 2s bands of N, O and F, is left out, so its count can be short. That limit may run through a band here, so the marks and centres of S 3p may depend on it.", "The rest of the states lies in shells that aren't named, such as most elements' outer s, or in no orbital, as between the atoms. At the conduction-band bottom it is so large that the named shells are a poor description. Most metals' empty p shells aren't projected on, so their neighbours' counts and shares take in part of that weight.", "The remaining notes are on the crystal's structure and ground state.", "The crystal's strongest bonds, judged by their lengths, formed chains before its relaxation, and now form a three-dimensional network."]}, "run_times": {"this_property": ["Our DFT code, r²SCAN+rVV10 single point with density of states (64 atoms, 45 k-points, 360-point k-mesh for the density of states): 85 s on 16 vCPUs (AMD EPYC)."]}}